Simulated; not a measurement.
{"formula": "Rb3In(OH)6", "space_group": "R-3c", "property": "electric field gradients and quadrupole couplings", "method": {"name": "r²SCAN", "program": "dft", "known_error": "In our tests on 74 crystals, 83 quadrupole couplings of various elements lay typically 10% from the measured ones, and within 25% four times in five, though small ones can be far off."}, "notes": ["The gradients are for atoms at rest. Vzz is the tensor's principal value of largest size. A coupling is the size of eQVzz/h, for the isotope's tabulated quadrupole moment Q (Stone, IAEA, INDC(NDS)-0833, 2021).", "Spin–orbit coupling is left out, which can move the gradients at and beside In. In our tests it moved some heavy elements' by next to nothing, and Bi's in Bi₂Se₃ by over half.", "Our tests had no ²H. Where water or a CH₃, NH₃ or NH₄ group turns, a measured coupling is an average, and can be far smaller.", "The remaining notes are on the crystal's structure and ground state.", "The gap in r²SCAN is typically 20 to 30% too narrow, by our tests."], "values": {"sites": {"Rb": {"Vzz_1e21_V_per_m2": 6.04, "asymmetry": 0.36, "isotope": "87Rb", "quadrupole_coupling_size_MHz": 19.5, "highest_NQR_line_MHz": 9.96}, "In": {"Vzz_1e21_V_per_m2": -2.41, "asymmetry": 0.0, "Vzz_axis": "along c", "isotope": "115In", "quadrupole_coupling_size_MHz": 45.0, "highest_NQR_line_MHz": 7.5}, "O": {"Vzz_1e21_V_per_m2": 13.5, "asymmetry": 0.39, "isotope": "17O", "quadrupole_coupling_size_MHz": 8.34, "highest_NQR_line_MHz": 2.43}, "H": {"Vzz_1e21_V_per_m2": 4.62, "asymmetry": 0.02, "isotope": "2H", "quadrupole_coupling_size_MHz": 0.319, "highest_NQR_line_MHz": 0.241}}}, "structure": {"cell": {"a": 11.394, "c": 11.565}, "sites": [["Rb", "18e", 0.3784, 0, 0.25], ["In", "6b", 0, 0, 0], ["O", "36f", 0.0136, 0.1627, 0.3896], ["H", "36f", 0.0557, 0.1559, 0.3197]], "relaxed_in": "r²SCAN", "starting_structure": "a guess, made by putting other elements into another crystal's structure, and relaxing or resizing it with learned potentials"}, "ground_state": {"method": "r²SCAN", "program": "dft", "energy_above_hull_meV_per_atom": 0, "magnetic_order": "none"}, "notes_on_the_results": {"notes": ["By Löwdin's projections, In's p orbital along the axis of Vzz holds 0.37 electrons, and the two across it 0.41 each on average. These counts move charge from anions to cations, so they compare only between sites with like neighbours, and to about 0.03 electron. In our tests an imbalance of under 0.2 electron followed the gradient poorly."]}, "run_times": {"this_property": ["r²SCAN single point with electric field gradients (32 atoms, 100 k-points): 13 s on 16 vCPUs (Intel Xeon).", "r²SCAN single point (32 atoms, 100 k-points): 13 s on 16 vCPUs (Intel Xeon).", "Together these used 6.9 vCPU-minutes."]}}